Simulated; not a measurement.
{"material": "amorphous SiO₂/largely crystalline HfO₂ with an oxide layer of 50% Hg and 50% La", "family": "dipole layers between amorphous silica and largely crystalline hafnia", "design": {"dopant": "La", "codopant": "Hg", "share": 50}, "added_cations_1e14_per_cm2": {"Hg": 3.63, "La": 3.63}, "method": "Learned potentials made this structure. NEP89 quenched the two films, and PET-MAD relaxed them, and then, with every mass set to 25 u, melted the middle of the stack at 5000 K, held it at 3200 K for 4.5 ps, cooled it to 1400 K in 9 ps and then to 100 K, and relaxed it. r²SCAN at 500 eV (PAW, Γ point, dipole correction) then relaxed it for up to 12 steps, towards 0.12 eV/Å. Atoms tagged 0 stayed where the potentials put them, and those tagged 2 moved as one body. The undoped stacks' and crystalline oxides' values were calculated beforehand in the DFT code, with the same PAW files. A threshold shift is the vacuum step of a blank, which is the same stack with a layer of HfO₂, less this stack's.", "check_against_measurements": "This method missed its check: for six elements, differences between mean shifts were 0.32 V off, where 0.25 was allowed and predicting no change gives 0.44. That supports a large change's direction, and not its size. The other quantities are unchecked. No measured shift was compared for Hg.", "limits": "There is no silicon channel, gate metal or fixed charge, and the layer was put at the interface by hand. The potentials have no explicit long-range electrostatics. PET-MAD's energies favour large dipoles more than r²SCAN's do, so it probably exaggerates differences between layers. The slab's free faces can set its gap. The melt's height is fixed by an assumed volume for each oxide, which the added thickness mostly repeats.", "note": "This is one small glass. Its step scatters from glass to glass by 0.6 to 1.2 V, depending on the layer, so only the mean of many is a prediction. A state's shares are as the DFT code divides it among the atoms, and another division would give other shares.", "zero_of_the_shifts": "The blank only adds HfO₂ to HfO₂, which should shift nothing, yet its vacuum step lies 0.26 ± 0.05 V from that of the stack with no layer, for an unknown cause. So the zero of these shifts is unsure by about that much, and those from the blank were mostly more negative than the measured ones.", "r2SCAN": {"vacuum_step_hafnia_less_silica_eV": -0.769, "slab_gap_eV": 3.462, "highest_filled_state_shares": {"Si": 0.0, "O": 0.96, "Hf": 0.04, "Hg": 0.0, "La": 0.0}, "lowest_empty_state_shares": {"Si": 0.01, "O": 0.43, "Hf": 0.08, "Hg": 0.46, "La": 0.02}, "threshold_shift_V": -0.857, "largest_force_left_eV_per_angstrom": 0.285, "dopants": {"Hg": {"effective_coordination_number": 1.79, "oxygen_bond_angstrom": 2.123, "share_of_its_oxygens_on_Si": 0.5, "share_of_its_oxygens_on_Hf": 0.62}, "La": {"effective_coordination_number": 5.65, "oxygen_bond_angstrom": 2.481, "share_of_its_oxygens_on_Si": 0.59, "share_of_its_oxygens_on_Hf": 0.65}}, "Si_O_Si_bridges": 39, "oxygens_on_one_Si": 18, "O_O_bonds": 1}, "structure_from_the_learned_potentials": {"cell_angstrom": [10.5, 10.5, 29.0], "elements": "Si Si O O Si O O Si O Si Si Si O O O O Si Si O O O O Si O O O O O Si O Si O O O O O Si O Si O Si O O O O O O O O O Si O Si Si Si Si O Si O O O O O Si Si O O O O O O Si O O O O O O Hf O O O O O Hf O O Hf O Hf O O Hf O O O Hf Hf O Hf Hf O O Hf O O O O Hf Hf O Hf Hf Hf O O O O Hf O O O O O O O Hf O Hf Hf O O Hf O O O O Hf Hf Hf O Hf O O Hg O O O La O Hg Hg La La O O O O Hg La O O", "tags": "100111101110010111010010101001011010100111000111111010001110000100111010112212212112222221111121121222211212222121211112221111112122212121211122111111111111111111", "positions_angstrom": [[4.996, 4.589, 13.971], [10.06, 7.42, 6.17], [2.42, 7.739, 7.308], [3.684, 8.272, 9.688], [6.217, 0.201, 14.454], [0.633, 3.307, 9.358], [6.516, 4.699, 10.36], [6.4, 3.985, 6.716], [6.286, 0.734, 10.869], [2.396, 1.691, 17.083], [9.569, 10.27, 10.756], [7.18, 6.887, 5.864], [9.618, 8.591, 7.222], [6.333, 4.024, 14.651], [2.889, 2.609, 8.232], [0.429, 9.877, 9.935], [0.017, 3.932, 10.689], [7.832, 4.879, 9.437], [6.654, 5.325, 5.774], [10.024, 6.905, 11.975], [2.307, 5.9, 5.513], [6.117, 7.909, 5.133], [5.026, 4.756, 10.957], [0.992, 3.598, 6.707], [4.128, 3.968, 9.886], [8.722, 7.001, 5.304], [8.827, 8.837, 10.942], [6.251, 1.048, 8.28], [8.091, 9.01, 7.587], [4.97, 4.016, 12.397], [3.432, 8.661, 8.159], [2.349, 0.932, 10.444], [1.473, 5.753, 13.413], [0.709, 1.144, 8.154], [8.923, 4.003, 10.252], [4.889, 4.062, 7.286], [8.688, 7.242, 11.105], [2.571, 5.163, 7.987], [4.986, 8.916, 5.758], [2.15, 7.493, 11.627], [1.612, 0.238, 9.184], [9.595, 0.512, 12.197], [0.806, 8.001, 5.266], [0.138, 6.085, 6.931], [6.625, 2.439, 6.135], [2.176, 1.383, 13.656], [8.657, 0.838, 9.87], [8.436, 6.406, 9.685], [10.421, 3.3, 12.164], [6.822, 9.596, 13.455], [3.712, 7.655, 11.193], [2.778, 10.134, 8.151], [1.049, 6.348, 11.986], [1.266, 2.675, 8.041], [3.678, 4.028, 8.353], [6.469, 0.862, 6.656], [4.44, 6.224, 11.022], [3.329, 0.613, 14.412], [5.744, 10.058, 15.869], [7.447, 4.266, 7.916], [7.717, 10.283, 6.599], [4.834, 8.659, 7.364], [3.55, 8.438, 5.072], [7.116, 0.409, 9.527], [1.484, 5.181, 6.761], [7.299, 7.582, 7.349], [3.208, 2.654, 18.071], [7.402, 9.392, 8.99], [4.675, 7.717, 16.582], [5.354, 0.035, 5.731], [4.583, 8.474, 12.238], [2.321, 7.546, 5.694], [8.996, 0.2, 17.224], [5.205, 7.577, 20.137], [3.671, 4.298, 23.877], [6.116, 7.792, 23.925], [3.054, 9.559, 14.915], [6.436, 6.04, 22.113], [7.553, 0.792, 22.393], [4.819, 0.787, 13.748], [3.715, 6.037, 21.917], [9.754, 2.288, 18.782], [0.088, 9.418, 19.294], [8.97, 9.54, 21.916], [7.553, 4.291, 22.399], [8.924, 7.792, 23.874], [3.67, 0.793, 23.868], [2.304, 7.789, 22.395], [6.111, 0.788, 23.918], [8.695, 9.554, 18.936], [7.372, 1.304, 14.622], [4.952, 4.325, 19.806], [1.372, 6.412, 18.109], [5.104, 0.828, 20.554], [8.917, 0.794, 23.869], [9.582, 2.817, 14.809], [4.017, 9.565, 16.784], [10.218, 6.04, 23.502], [7.166, 7.43, 15.081], [2.304, 4.291, 22.399], [4.969, 9.538, 23.496], [6.435, 2.542, 22.111], [1.19, 9.541, 22.115], [6.246, 7.715, 13.326], [6.615, 9.348, 18.247], [6.115, 4.287, 23.928], [8.668, 7.782, 17.827], [8.963, 2.545, 21.917], [4.966, 6.039, 23.504], [2.301, 0.792, 22.397], [3.714, 2.548, 21.918], [4.156, 2.417, 19.882], [7.556, 7.79, 22.398], [9.408, 2.049, 16.711], [1.185, 6.04, 22.108], [7.73, 0.566, 20.12], [7.844, 7.97, 20.273], [10.196, 5.788, 19.031], [7.755, 2.512, 19.371], [8.922, 4.298, 23.874], [3.717, 9.538, 21.912], [1.184, 2.541, 22.107], [2.361, 0.909, 20.288], [2.312, 7.614, 20.11], [1.174, 5.712, 16.298], [5.881, 2.314, 18.634], [6.766, 7.727, 16.946], [3.263, 5.809, 18.033], [10.216, 9.539, 23.504], [4.022, 6.068, 19.875], [0.866, 7.788, 23.924], [0.86, 0.792, 23.926], [4.966, 2.54, 23.504], [2.413, 4.279, 20.301], [0.864, 4.288, 23.925], [7.774, 4.342, 20.186], [3.673, 7.791, 23.867], [5.654, 9.519, 19.992], [10.215, 2.541, 23.502], [8.321, 6.218, 19.394], [2.091, 0.187, 17.584], [2.023, 9.614, 19.45], [6.44, 9.539, 22.105], [8.963, 6.042, 21.916], [9.879, 9.95, 13.955], [6.792, 5.961, 17.942], [0.976, 5.251, 10.796], [3.546, 1.337, 15.927], [2.86, 6.721, 15.187], [7.431, 6.87, 12.036], [0.761, 3.333, 19.607], [4.295, 0.831, 10.73], [8.133, 2.73, 13.117], [1.282, 3.451, 14.23], [3.681, 4.292, 14.896], [7.865, 3.107, 17.363], [4.012, 9.598, 18.78], [1.865, 8.219, 17.35], [0.32, 9.076, 16.131], [5.571, 3.988, 17.141], [1.036, 2.356, 16.51], [4.909, 6.225, 13.862]]}, "structure_after_r2SCAN": {"cell_angstrom": [10.5, 10.5, 29.0], "elements": "Si Si O O Si O O Si O Si Si Si O O O O Si Si O O O O Si O O O O O Si O Si O O O O O Si O Si O Si O O O O O O O O O Si O Si Si Si Si O Si O O O O O Si Si O O O O O O Si O O O O O O Hf O O O O O Hf O O Hf O Hf O O Hf O O O Hf Hf O Hf Hf O O Hf O O O O Hf Hf O Hf Hf Hf O O O O Hf O O O O O O O Hf O Hf Hf O O Hf O O O O Hf Hf Hf O Hf O O Hg O O O La O Hg Hg La La O O O O Hg La O O", "tags": "100111101110010111010010101001011010100111000111111010001110000100111010112212212112222221111121121222211212222121211112221111112122212121211122111111111111111111", "positions_angstrom": [[5.19, 4.467, 13.816], [10.06, 7.42, 6.17], [2.42, 7.739, 7.308], [3.696, 8.223, 9.68], [6.392, 0.184, 14.563], [0.526, 3.305, 9.307], [6.416, 5.097, 10.138], [6.4, 3.985, 6.716], [6.321, 0.745, 10.866], [2.292, 1.316, 16.878], [9.61, 10.302, 10.675], [7.18, 6.887, 5.864], [9.618, 8.591, 7.222], [6.459, 3.843, 14.572], [2.889, 2.609, 8.232], [0.48, 9.879, 9.916], [-0.074, 3.975, 10.617], [7.824, 4.982, 9.377], [6.654, 5.325, 5.774], [9.992, 6.903, 12.01], [2.307, 5.9, 5.513], [6.117, 7.909, 5.133], [5.033, 4.792, 10.875], [0.992, 3.598, 6.707], [4.182, 3.889, 9.865], [8.722, 7.001, 5.304], [8.898, 8.869, 10.896], [6.251, 1.048, 8.28], [8.091, 9.01, 7.587], [5.267, 3.938, 12.245], [3.432, 8.661, 8.159], [2.37, 0.986, 10.411], [1.546, 5.592, 13.194], [0.709, 1.144, 8.154], [8.789, 4.033, 10.293], [4.889, 4.062, 7.286], [8.74, 7.278, 11.028], [2.571, 5.163, 7.987], [4.986, 8.916, 5.758], [2.067, 7.562, 11.62], [1.639, 0.26, 9.17], [9.63, 0.553, 12.115], [0.806, 8.001, 5.266], [0.138, 6.085, 6.931], [6.625, 2.439, 6.135], [2.457, 1.369, 13.41], [8.678, 0.849, 9.795], [8.583, 6.443, 9.602], [10.413, 3.323, 12.087], [6.91, 9.577, 13.529], [3.645, 7.623, 11.185], [2.778, 10.134, 8.151], [1.011, 6.339, 11.88], [1.266, 2.675, 8.041], [3.678, 4.028, 8.353], [6.469, 0.862, 6.656], [4.135, 6.081, 11.108], [3.549, 0.628, 14.277], [5.801, 10.138, 15.959], [7.447, 4.266, 7.916], [7.717, 10.283, 6.599], [4.834, 8.659, 7.364], [3.55, 8.438, 5.072], [7.126, 0.411, 9.511], [1.484, 5.181, 6.761], [7.299, 7.582, 7.349], [2.965, 2.325, 17.942], [7.394, 9.385, 8.992], [4.893, 7.463, 16.25], [5.354, 0.035, 5.731], [4.583, 8.373, 12.233], [2.321, 7.546, 5.694], [9.115, -0.192, 17.114], [5.356, 6.996, 19.749], [3.859, 3.855, 23.677], [6.304, 7.349, 23.725], [3.327, 9.547, 14.72], [6.624, 5.597, 21.913], [7.741, 0.349, 22.193], [5.11, 0.929, 13.815], [3.903, 5.594, 21.717], [9.659, 2.151, 18.477], [0.307, 8.835, 18.934], [9.158, 9.097, 21.716], [7.741, 3.848, 22.199], [9.112, 7.35, 23.674], [3.858, 0.35, 23.668], [2.492, 7.346, 22.195], [6.299, 0.345, 23.718], [8.882, 9.115, 18.729], [7.669, 1.153, 14.831], [5.004, 3.841, 19.249], [1.355, 6.047, 17.649], [5.284, 0.498, 20.035], [9.105, 0.351, 23.669], [9.575, 2.799, 14.729], [4.159, 9.252, 16.607], [10.406, 5.597, 23.302], [7.404, 7.231, 14.881], [2.492, 3.848, 22.199], [5.157, 9.095, 23.296], [6.623, 2.099, 21.911], [1.378, 9.098, 21.915], [6.325, 7.712, 13.259], [6.791, 8.858, 18.044], [6.303, 3.844, 23.728], [8.829, 7.311, 17.653], [9.151, 2.102, 21.717], [5.154, 5.596, 23.304], [2.489, 0.349, 22.197], [3.902, 2.105, 21.718], [3.954, 2.116, 19.675], [7.744, 7.347, 22.198], [9.152, 1.669, 16.404], [1.373, 5.597, 21.908], [7.908, 0.11, 19.956], [7.918, 7.532, 20.059], [10.305, 5.288, 18.747], [7.831, 2.068, 19.305], [9.11, 3.855, 23.674], [3.905, 9.095, 21.712], [1.372, 2.098, 21.907], [2.51, 0.478, 20.097], [2.519, 7.217, 19.975], [1.273, 5.264, 15.913], [5.769, 1.304, 18.876], [6.95, 7.24, 16.733], [3.201, 5.414, 17.83], [10.404, 9.096, 23.304], [4.011, 5.611, 19.637], [1.054, 7.345, 23.724], [1.048, 0.349, 23.726], [5.154, 2.098, 23.303], [2.552, 3.792, 20.12], [1.052, 3.845, 23.725], [7.85, 3.931, 20.011], [3.861, 7.348, 23.667], [5.842, 8.885, 19.756], [10.403, 2.098, 23.301], [8.424, 5.761, 19.158], [2.291, -0.219, 17.4], [2.2, 9.161, 19.295], [6.628, 9.096, 21.905], [9.151, 5.599, 21.716], [10.06, 9.825, 13.748], [6.957, 5.442, 17.642], [0.839, 5.328, 10.629], [3.522, 1.367, 15.782], [2.981, 6.57, 14.813], [7.406, 6.961, 11.864], [0.746, 3.044, 19.384], [4.318, 0.894, 10.702], [8.255, 2.595, 12.964], [1.312, 3.317, 14.153], [3.854, 4.182, 14.716], [7.452, 2.418, 17.336], [4.161, 9.093, 18.621], [2.095, 7.785, 16.908], [0.511, 8.874, 15.88], [5.445, 3.58, 16.85], [0.872, 1.781, 16.286], [5.125, 6.092, 13.729]]}, "run_times": ["melt and quench of 2 cells with the learned potential PET-MAD, 64 runs (162 atoms): 2,483 to 5,645 s each on 4 vCPUs (AMD EPYC, Intel Xeon).", "r²SCAN relaxation, 117 runs (162 atoms): 129 to 1,489 s each on 16 vCPUs (AMD EPYC, Intel Xeon).", "HSE06 single point, 3 runs (162 atoms): 426 to 849 s each on 16 vCPUs (AMD EPYC, Intel Xeon)."]}